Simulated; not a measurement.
{"material": "amorphous Si₅₆Mg₃₉Ti₅ oxide", "nominal_atomic_percent": {"Mg": 14.94, "O": 61.69, "Si": 21.46, "Ti": 1.92}, "how_its_cells_were_made": "The learned potential PET-MAD-S 1.6 cooled 6 melts of about 100 atoms (starting temperature 3300 to 4000 K) at 73 to 88 K/ps, with its pressure corrected to DFT's, to 45% of their starting temperature, and then to 300 K in a few ps. VASP, in r²SCAN+rVV10 without spin, then relaxed each glass's atoms and volume at 0 K. Springs kept the hot anions from pairing. So fast a quench leaves more disorder than a real glass has, and the composition may really crystallise or unmix.", "cell": "Number 3 of 6. One cell's values scatter about the glass's.", "atoms_in_the_cell": {"Mg": 15, "O": 61, "Si": 21, "Ti": 2}, "structure": {"method": "A learned potential's quench, last relaxed in r²SCAN+rVV10 by our DFT code.", "cubic_cell_side_angstrom": 10.523, "positions_angstrom": {"Mg": [[4.04, 10.24, 9.87], [6.55, 10.02, 4.28], [3.09, 7.3, 1.83], [6.85, 5.56, 1.31], [9.46, 9.23, 5.38], [1.53, 3.48, 0.08], [10.2, 2.2, 8.14], [7.77, 10.04, 1.77], [1.4, 3.58, 3.27], [1.99, 7.42, 9.87], [3.02, 8.94, 6.83], [1.18, 1.19, 5.75], [7.52, 4.87, 8.84], [7.53, 1.76, 9.98], [8.84, 8.22, 9.01]], "O": [[0.02, 4.62, 1.48], [6.07, 1.1, 7.01], [2.57, 5.18, 6.76], [2.74, 7.65, 5.22], [5.13, 2.27, 1.48], [2.1, 2.04, 4.2], [10.2, 0.51, 4.63], [2.41, 8.99, 2.92], [0.95, 4.84, 4.66], [4.07, 3.93, 10.19], [0.5, 1.89, 10.07], [5.11, 4.74, 1.95], [8.42, 1.26, 8.16], [7.22, 9.45, 8.23], [0.0, 5.72, 7.16], [6.03, 0.35, 10.1], [7.86, 0.87, 3.24], [0.78, 3.15, 6.77], [10.4, 9.76, 9.69], [7.82, 10.22, 5.83], [2.03, 9.95, 5.45], [4.82, 6.12, 5.64], [8.68, 2.52, 5.12], [4.92, 4.31, 7.63], [7.97, 8.77, 3.38], [4.21, 1.97, 8.7], [5.23, 8.5, 9.74], [7.73, 8.76, 0.13], [8.73, 7.14, 5.4], [6.24, 6.03, 9.97], [1.26, 6.95, 1.21], [1.41, 4.95, 9.34], [9.37, 4.06, 8.9], [3.34, 0.6, 1.6], [4.22, 6.75, 3.32], [0.71, 0.07, 1.5], [9.93, 2.55, 2.81], [8.85, 4.71, 3.64], [9.84, 8.82, 7.36], [7.98, 3.95, 1.21], [8.22, 6.57, 8.04], [6.5, 3.93, 4.53], [8.24, 4.76, 6.28], [10.03, 6.49, 9.9], [6.52, 3.27, 9.3], [2.67, 9.11, 0.34], [4.28, 6.78, 8.1], [3.68, 1.82, 6.19], [6.78, 6.27, 3.23], [0.78, 0.56, 7.59], [3.95, 3.81, 4.29], [2.65, 3.55, 1.7], [4.67, 1.25, 3.87], [5.78, 10.15, 2.25], [3.69, 6.66, 0.1], [4.0, 10.18, 7.87], [8.82, 0.8, 0.59], [0.23, 8.23, 4.25], [5.13, 8.79, 5.05], [1.74, 8.55, 8.27], [9.05, 6.71, 1.77]], "Si": [[10.46, 5.23, 8.84], [10.35, 0.56, 0.2], [4.92, 6.89, 9.65], [9.2, 3.9, 2.22], [0.5, 9.61, 8.13], [7.48, 0.28, 7.27], [8.05, 3.96, 4.89], [4.31, 7.49, 4.75], [4.2, 3.59, 1.26], [9.15, 1.47, 3.94], [2.19, 9.97, 1.62], [4.09, 5.55, 7.03], [8.91, 6.19, 6.65], [10.38, 6.25, 1.02], [4.51, 1.08, 7.36], [3.62, 2.24, 4.62], [6.59, 9.42, 9.74], [1.15, 4.6, 6.2], [1.69, 8.76, 4.44], [4.82, 0.88, 2.28], [4.98, 3.37, 8.97]], "Ti": [[8.37, 7.09, 3.52], [5.25, 5.05, 3.81]]}}, "density": {"method": "The volume that VASP's r²SCAN+rVV10 gave after the learned potential's quench.", "known_error": "It was 4% from the measured density (root mean square) in 45 oxide glasses and dense films.", "g_per_cm3": 2.89}, "thermal_conductivity": {"method": "Calculated by the harmonic theory of Allen and Feldman, in r²SCAN+rVV10 without spin, by our plane-wave PAW DFT code. That relaxed the cell's atoms again at its volume, to 0.003 eV/Å, and found its force constants by perturbation theory, at 500 eV and Γ. They were interpolated to 4×4×4 wavevectors, with the long-ranged forces of the Born charges. A mode's diffusivity sums its couplings to the others by the heat flux, and we gave that sum's delta function a Gaussian's standard deviation of 1.4 meV, which is four spacings of the lower half of the modes. The modes have Bose–Einstein statistics, and the structure is frozen at every temperature. Anharmonicity, the long free paths of sound waves, any electrons' heat and a film's interfaces are left out.", "known_error": "It usually reads low, and it failed its check on films. For about 55 bulk oxide glasses at room temperature, it gave a median 0.8 of the measured value, and 0.65 to 1.1 for eight in ten. About a quarter of those were measured as diffusivities, which we multiplied by our own heat capacities. For 19 oxide and nitride films the median was 0.8 too, but that range was 0.5 to 1.6, and it predicted the changes between one laboratory's films no better than assuming none. In–Zn and In–Ga–Zn oxides read 0.45 to 0.75, and no oxide of Hf or Zr could be checked. Other temperatures are nearly unchecked, and the cold values can be much lower still, as Si₃N₄'s was at 100 K.", "at_300_k_w_per_m_k": 1.12, "along_x_y_and_z_at_300_k_w_per_m_k": [1.12, 0.983, 1.24], "by_temperature_w_per_m_k": {"100 K": 0.513, "150 K": 0.751, "200 K": 0.917, "250 K": 1.03, "300 K": 1.12, "400 K": 1.23, "500 K": 1.29, "600 K": 1.33}}, "dielectric_response": {"method": "Perturbation theory in r²SCAN+rVV10 by our DFT code, on a shifted 2×2×2 mesh, with the ions' part from the harmonic modes at Γ. One soft mode can dominate that part in a cell.", "known_error": "These weren't themselves checked against measurements. In 356 oxide cells both constants were a median 2% above those of a method in VASP, whose static constant erred by about 25% against measured oxides. That one was 1.6 to 1.8 times too high for five of nine films with much La or Zr, and only 0.4 to 0.6 of the four highest measured constants, those of Nb₂O₅, SrTa₂O₆, LaLuO₃ and a bismuth borate.", "electronic_dielectric_constant": 2.72, "static_dielectric_constant": 8.48, "mean_born_charges_e": {"Mg": 2.11, "O": -1.75, "Si": 3.17, "Ti": 4.36}}, "run_times": ["r²SCAN+rVV10 relaxation, perturbation theory with a field and Allen–Feldman sums in our DFT code (99 atoms): 358 s on 16 vCPUs (AMD EPYC)."]}